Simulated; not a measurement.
{"formula": "La3Mg3PtAu2", "space_group": "P-62m", "property": "optical response and colour of a metal", "method": {"name": "r²SCAN", "program": "dft", "known_error": "In our tests on 21 metals, its reflectance near 633 nm missed the measured one by 4 percentage points in the median, but by 19 to 28 in copper, TiN and AuAl₂, and in an earlier test by 38 in VN."}, "notes": ["The spectrum is that of independent particles, without local fields or spin–orbit coupling. The free electrons' damping isn't calculated, but taken as 0.1 eV. The transitions between bands are smeared by 0.1 eV, and their lifetimes, which would smooth peaks and dips, are left out.", "A reflectance is a flat surface's at normal incidence, and the colour is that of its mirror reflection in daylight. They and ε are means over polarisations. The film is free-standing and has that mean ε, and the sunlight is AM1.5G. The sphere is far smaller than the wavelength, and a value for a range is a mean over photon energy.", "r²SCAN puts the filled d bands of Au too high, so any transitions from them begin too low, in a true metal by some tenths of an eV. r²SCAN misplaces the f levels of La, so the transitions from or to them are unreliable.", "The lowest plasmon is taken as the first energy at which ε₁ rises through zero with an ε₂ under 2, or under 5 if that zero is sharp. The strongest peak of energy loss can lie far higher. Over 8 eV ε₁ often grazes zero, so the plasmon can be many eV wide, and another zero could have counted. Its energy hasn't been tested against measurement."], "structure": {"cell": {"a": 7.813, "c": 4.228}, "sites": [["La", "3f", 0.4093, 0, 0], ["Mg", "3g", 0.7706, 0, 0.5], ["Pt", "1a", 0, 0, 0], ["Au", "2d", "1/3", "2/3", 0.5]], "relaxed_in": "r²SCAN", "starting_structure": "a calculated one from the Open Quantum Materials Database"}, "values": {"unscreened_plasma_energy_of_free_electrons_eV": 3.63, "least_unscreened_plasma_energy_over_polarisations_eV": 3.32, "polarisation_of_plasmon_and_onset": "along c", "lowest_plasmon_eV": 11.21, "interband_onset_eV": null, "reflectance_percent": {"450 nm": 53, "550 nm": 60, "633 nm": 63, "650 nm": 64}, "permittivity_at_633_nm": {"ε1": -8.5, "ε2": 15}, "interband_ε2": {"0.5 eV": 79, "0.75 eV": 48, "1 eV": 27, "1.25 eV": 19, "1.5 eV": 21, "2 eV": 14, "3 eV": 6.1, "5 eV": 6.4}, "plasmonic_quality_−ε1/ε2_at_633_nm": 0.56, "colour_CIELAB": {"L*": 82, "a*": -1, "b*": 7, "C*": 7}, "sunlight_absorbed_by_an_opaque_piece_percent": 37, "daylight_through_a_10_nm_film_percent": 32, "width_of_hyperbolic_range_eV": 0.0, "absorption_of_a_small_sphere_in_water_um2_per_um3": {"400 to 700 nm": 27, "700 to 1350 nm": 6.0}, "mean_interband_ε2_from_800_to_2500_nm": 35}, "ground_state": {"method": "r²SCAN", "program": "dft", "energy_above_hull_meV_per_atom": 15, "magnetic_order": "none"}, "notes_on_the_results": {"notes": ["The free electrons' plasma energy is 3.63 eV (3.3 across c and 4.2 along c). The plasmon is given for light polarised along c, where the crystal conducts best. That polarisation's ε₁ first rises through zero at 4.09 eV, but with an ε₂ of 4.4 that is too damped to count as a plasmon. With such a loss a zero counts only if its width is under a fifth of its energy, and this one's width is 1.27 eV. The lowest zero that is sharp, or has little loss, is the plasmon at 11.21 eV.", "Up to 8 eV, the mean ε₂ of the transitions between bands has a local peak of 7.4 at 4.7 eV. For light polarised along c, the ε₂ of the transitions between bands is already over 1 at 0.3 eV, the lowest energy that is looked at, so no onset is given. A clear window, in which it stays under 1 just above the plasmon, is looked for only where the plasmon lies under 5 eV.", "At 633 nm, depending on the polarisation, it reflects 62% across c and 66% along c, a contrast of 4 points.", "Between 0.5 and 5 eV, a small sphere of it in water absorbs with its most prominent peak at 3.92 eV, where its cross-section for each volume is 70 μm² per μm³ and ε is −1.2 + 4.7i. The sphere's plasmon needs ε₁ near −3.5 and a small ε₂.", "From 5.13 eV to 5.51 eV, ε₁ is negative for one polarisation and positive for another, and that is the widest of several such stretches. But to count as hyperbolic it has to be larger in size than ε₂ in both, and no such range is 0.05 eV wide. Within that stretch it comes nearest at 5.36 eV, where ε is 0.75 + 5.9i across c and −2.9 + 7.9i along c."]}, "run_times": {"this_property": ["r²SCAN single point with independent-particle optics (9 atoms, 360 k-points, 167 bands, k·p interpolation between the k-points): 2.5 min on 4 vCPUs (AMD EPYC)."]}}